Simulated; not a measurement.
{"material": "amorphous InGaZnO₄", "defect": "interstitial Li", "method": "These results are calculated by density functional theory, in the hybrid HSE06 unless a key names another functional. The film is modelled by 6 periodic cells, with no surface, which were chosen from 8 for a low energy and a wide gap. First the learned potential PET-MAD-S 1.6 quenched them from the melt at about 60 K/ps, with springs to keep hot anions from pairing. r²SCAN then aged each by keeping whichever of over 100 local disturbances lowered it, and r²SCAN+rVV10 relaxed it to zero stress. Plain r²SCAN then relaxed its atoms once more. Each site is a random hollow of a cell. The film only relaxes about the defect, and isn't melted or annealed with it, so an impurity that was there during growth may be bonded otherwise. The search can move the defect by a bond or more, and to another place at each charge. Our plane-wave PAW DFT code relaxed each charge at fixed volume and spin, first in r²SCAN (500 eV) from distorted starts and from the neighbouring charges' structures, and then in HSE06 (450 eV) from the best of those, at the k-point (¼, ¼, ¼), with Γ too for the band edges. Spin–orbit coupling and zero-point motion are left out. Charged cells have Kumagai and Oba's correction, and vertical levels that of Gake et al., both in our own code, with the film's dielectric constants from perturbation theory in r²SCAN, at Γ in one to three of its cells.", "known_error": "In our tests, mostly on vacancies, H and main-group guests in oxides and nitrides, a site's thermodynamic level in HSE06 moved by 0.05 eV in VASP at the same structures (root mean square), by 0.2 in a cell four times as large, and by 0.2 with 60% more starts, which moved a mean of six sites by 0.1. Most hardly moved, and a few by 1 eV or more. Those starts moved HSE06's vertical levels by 0.4 eV, and formation energies in both HSE06 and r²SCAN by 0.2, apart from two sites in Si₃N₄. Where we compared them, HSE06's gaps of such cells lay from about 1.5 eV under measured ones (SiO₂ and AlN) to about 1 over (Nb₂O₅), so whether a level near an edge is in a real film's gap isn't settled.", "check_against_measurements": "In HSE06, eleven vertical levels in amorphous oxides were 0.9 eV from measured absorption, photoemission and detrapping energies (root mean square), which misses our bar of 0.6, though an absorption also has the attraction that these leave out. The error in a change was 1.2 eV, against 2.1 for predicting none. HSE06's thermodynamic levels in two silicate glasses failed against redox potentials in melts: under 80% of pairs were in order, and changes were worse than predicting none. A melt compensates each charge and these cells don't, and the errors follow the defect's charge, by about 1 eV for each unit.", "definitions": "A level is the Fermi level at which two relaxed charges are equal in energy, whatever barrier lies between them. A vertical level keeps the atoms of its first charge, and has no attraction between electron and hole. Each method's edges are its own highest filled and lowest empty levels of the same cell with nothing added. They can be tail states, and they and the film's own traps can lie on the miscoordinated atoms that a fast quench leaves. U is the level at which a charge gains an electron less that at which it loses one. It is given only at sites where every carrier is on or beside the defect, and the spin on the Li changes in both steps with no bond between anions made or broken, so its mean needn't be the difference of the mean levels. A carrier counts as spread if under about half of it lies in a sphere of 15 atoms' volume. So small a cell can't hold a shallow, hydrogen-like state. A state with no unpaired electron is spin-restricted. Each method has its own state of each charge, which is the lowest that it found, except that one with a spread carrier has to be 0.7 eV lower to count, and one with a carrier trapped elsewhere 0.5 eV. Charges that weren't tried can be lower, as the film itself can trap further carriers. A bond is any contact within 0.45 Å of the covalent radii's sum that no third atom bridges at over 80°. Formation energies have the Fermi level at the method's own valence edge, and exchange atoms with bcc Li. They leave out what the glass itself gained, where undoing the defect shows a gain. If the Li held all the change, its formal valence would be the charge.", "charges_tried": ["+1", "0"], "sites": 6, "levels": [{"charges": "+1/0", "above_valence_edge_in_hse06_ev": null, "below_conduction_edge_in_hse06_ev": null, "above_valence_edge_by_site_in_hse06_ev": [null, null, null, null, null, null], "notes_on_hse06": ["At all 6 sites there is no value, as a carrier is spread over the cell at charge 0."]}], "states_in_hse06": [{"charge": "+1", "sites_where_it_is_the_lowest_of_the_charges_tried_somewhere_in_the_gap": 6, "sites_by_unpaired_electrons": {"0": 6}, "bonds_of_the_added_Li": {"O": {"mean_number": 3.3, "mean_length_angstrom": 1.98}, "Zn": {"mean_number": 0.2, "mean_length_angstrom": 2.48}}, "formation_energy_in_r2scan_ev": {"mean": -3.91, "standard_deviation": 0.24, "sites": 6}}, {"charge": "0", "sites_by_where_its_carriers_lie": {"some spread over the cell": 6}, "sites_where_it_is_the_lowest_of_the_charges_tried_somewhere_in_the_gap": 0}], "film": {"cells": 6, "atoms_in_a_cell": {"Ga": 15, "In": 15, "O": 60, "Zn": 15}, "atoms_of_all_its_cells_by_number_of_bonds_in_r2scan": {"Ga": {"4": 48, "5": 37, "6": 5}, "In": {"5": 43, "6": 47}, "O": {"2": 1, "3": 147, "4": 210, "5": 2}, "Zn": {"3": 1, "4": 60, "5": 28, "6": 1}}, "density_in_r2scan_rvv10_g_per_cm3": 6.09, "static_dielectric_constant_in_r2scan": 12.78, "electronic_dielectric_constant_in_r2scan": 4.14, "gap_in_hse06_ev": 2.69, "gap_in_r2scan_ev": 1.5, "cells_found_to_trap_one_hole_stably_with_nothing_added_in_hse06": "6 of 6", "level_of_that_hole_above_valence_edge_in_hse06_ev": {"mean": 0.62, "standard_deviation": 0.11, "sites": 6}, "cells_found_to_trap_one_electron_stably_with_nothing_added_in_hse06": "0 of 6"}, "run_times": ["a batch of r²SCAN relaxations in our DFT code, 43 runs (105 to 106 atoms): 16 to 819 s each on 16 vCPUs (AMD EPYC).", "a batch of r²SCAN single points in our DFT code, 6 runs (105 atoms): 10 to 14 s each on 16 vCPUs (AMD EPYC).", "a batch of HSE06 relaxations in our DFT code, 25 runs (105 to 106 atoms): 68 to 769 s each on 16 vCPUs (AMD EPYC).", "a batch of HSE06 single points in our DFT code, 6 runs (105 atoms): 35 to 43 s each on 16 vCPUs (AMD EPYC)."]}